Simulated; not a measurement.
{"formula": "C6H9NO5S", "space_group": "P2_1", "property": "relaxed structure and formation energy", "method": {"name": "r²SCAN+rVV10", "program": "dft", "known_error": "On molecular and organic crystals with hydrogen in our tests, none with a Hubbard U, it put 14 formation energies 0.1 eV per atom below their measured enthalpies, and made volumes 5% too small, on average. Its competing phases and elements may have used any of our builds. Put on one zero, their energies agreed within 0.13 meV per atom in nine of ten, but about one magnetic run in fifty ended in another state."}, "notes": ["The hull is built from a list of measured and predicted phases of these elements, in the same method. Most of those were relaxed by a learned potential and then loosely by DFT, which in a few left the potential's cell as it was.", "The formation energy leaves out zero-point energy, which matters with so much hydrogen, and in our tests those of compounds rich in N–H bonds lay 0.06 to 0.19 eV per atom below their measured enthalpies.", "The cohesive energy is relative to free atoms, and not to free molecules.", "An organic compound can lie far above the hull and still keep, since its bonds change only over high barriers.", "The groups are judged by their atoms' distances, and leave out bonds to metals.", "A label such as C1 counts that element's sites, in the structure's order.", "The formation energy is relative to graphite, H₂ molecules, O₂ molecules, N₂ molecules and orthorhombic S₈.", "Our list of phases has no other structure of this formula, so none was compared.", "In a crystal of molecules, the gap in r²SCAN+rVV10 was typically 35 to 45% narrower than by G₀W₀ in our tests."], "structure": {"cell": {"a": 7.166, "b": 5.679, "c": 9.857, "beta": 99.15}, "sites": [["C", "2a", 0.1607, -0.0158, 0.3602], ["C", "2a", 0.178, 0, 0.5022], ["C", "2a", 0.2293, 0.1648, 0.2871], ["C", "2a", 0.2636, 0.1976, 0.5691], ["C", "2a", 0.3129, 0.3626, 0.3529], ["C", "2a", 0.3299, 0.38, 0.4948], ["H", "2a", 0.0937, 0.8317, 0.3069], ["H", "2a", 0.0848, 0.0743, 0.0967], ["H", "2a", 0.1269, 0.86, 0.5615], ["H", "2a", 0.2076, 1.0201, 0.8103], ["H", "2a", 0.2271, 0.2994, 0.0893], ["H", "2a", 0.3254, 0.3642, 0.7439], ["H", "2a", 0.3193, 0.0299, 0.113], ["H", "2a", 0.3682, 0.5002, 0.294], ["H", "2a", 0.3958, 0.5331, 0.5479], ["O", "2a", 0.1589, 0.5113, 0.9493], ["O", "2a", 0.1503, 0.9081, 0.8708], ["O", "2a", 0.2827, 0.206, 0.7083], ["O", "2a", 0.3742, 0.6352, 0.7941], ["O", "2a", 0.4238, 0.768, 0.0323], ["N", "2a", 0.2161, 0.141, 0.1389], ["S", "2a", 0.288, 0.6939, 0.9147]], "relaxed_in": "r²SCAN+rVV10", "before_relaxation": {"source": "a measured one from the Crystallography Open Database", "space_group": "P2_1", "cell": {"a": 7.314, "b": 5.861, "c": 9.897, "beta": 98.83}, "sites": [["C", "2a", 0.1661, 0, 0.3559], ["C", "2a", 0.1808, 0.0113, 0.4976], ["C", "2a", 0.2336, 0.1771, 0.2858], ["C", "2a", 0.2629, 0.203, 0.5654], ["C", "2a", 0.3143, 0.3663, 0.3527], ["C", "2a", 0.3287, 0.3796, 0.4944], ["H", "2a", 0.1112, 0.8741, 0.3088], ["H", "2a", 0.1137, 0.0991, 0.1011], ["H", "2a", 0.1367, 0.8931, 0.5463], ["H", "2a", 0.1915, 0.971, 0.8059], ["H", "2a", 0.2343, 0.2963, 0.1012], ["H", "2a", 0.2966, 0.3346, 0.7336], ["H", "2a", 0.313, 0.0685, 0.1171], ["H", "2a", 0.3587, 0.484, 0.3037], ["H", "2a", 0.3824, 0.5067, 0.5408], ["O", "2a", 0.1524, 0.5262, 0.9505], ["O", "2a", 0.1532, 0.9045, 0.8688], ["O", "2a", 0.2772, 0.2041, 0.7052], ["O", "2a", 0.3674, 0.628, 0.7979], ["O", "2a", 0.4131, 0.7666, 0.0302], ["N", "2a", 0.2226, 0.1584, 0.1366], ["S", "2a", 0.282, 0.694, 0.9148]]}}, "values": {"formation_energy_eV_per_atom": -0.574, "energy_above_hull_meV_per_atom": 155, "cohesive_energy_eV_per_atom": 4.64, "band_gap_eV": 4.03, "gap_is_direct": false, "least_direct_gap_eV": 4.06, "density_g_per_cm3": 1.74, "volume_Å3_per_atom": 9.0, "magnetic_order": "none", "covalent_groups_of_non_metals_per_formula_unit": {"C6H8NO": 1, "HSO4": 1}, "dimensions_of_bonding": 0, "is_polar": true, "nearest_neighbours_Å": {"H–O": 0.99, "H–N": 1.03, "C–H": 1.08, "C–O": 1.36, "C–C": 1.38, "O–S": 1.45}, "neighbours": {"C1, C2, C5 and C6": "1 H at 1.08 to 1.09 Å and 2 C at 1.38 to 1.40 Å (C–C–C 119 to 120°)", "C3": "2 C at 1.38 and 1.39 Å and 1 N at 1.46 Å", "C4": "1 O at 1.36 Å and 2 C at 1.39 and 1.40 Å", "H1, H3, H8 and H9": "1 C at 1.08 to 1.09 Å", "H2, H5 and H7": "1 N at 1.03 to 1.04 Å, facing 1 O at 1.77 to 1.90 Å (N–H···O 153 to 166°)", "H4 and H6": "1 O at 0.99 to 1.00 Å, facing 1 O at 1.61 to 1.64 Å (O–H···O 174 to 175°)", "O1, O4 and O5": "1 S at 1.45 to 1.47 Å", "O2": "1 H at 1.00 Å and 1 S at 1.58 Å", "O3": "1 H at 0.99 Å and 1 C at 1.36 Å", "N": "3 H (2 at 1.03 and 1 at 1.04 Å) and 1 C at 1.46 Å", "S": "4 O at 1.45 to 1.58 Å"}, "lowest_mixture_of_other_formulas": [{"formula": "NH4HCO3", "space_group": "Pccn", "share_of_atoms": 0.455, "formation_energy_eV_per_atom": -0.965, "structure_is_from": "the Materials Project"}, {"formula": "H2O", "space_group": "R-3", "share_of_atoms": 0.273, "formation_energy_eV_per_atom": -1.067, "structure_is_from": "the Materials Project"}, {"formula": "C", "share_of_atoms": 0.227}, {"formula": "S", "share_of_atoms": 0.045}], "energy_above_that_mixture_meV_per_atom": 155}, "measured": ["Measured at an unlisted temperature: a = 7.314 Å, b = 5.861 Å, c = 9.897 Å and β = 98.83° (Benali-Cherif et al., Acta Crystallographica E, 2007; COD 2214165). The relaxed volume is 5.5% smaller. In the measured cell, the relaxed fractional coordinates put every atom but H within 0.10 Å of its measured place, and every H within 0.34 Å. A measured place of H is often rough, above all where it was found with X-rays, which hardly see H and put it too near the atom that it is bonded to.", "Measured: volume 9.53 Å³/atom (293 K, diffraction)."], "notes_on_the_results": {"notes": ["DFT reaches this structure both by itself and after a learned potential has taken the relaxation's first steps. No distortion of lower symmetry was looked for, except any that an order of spins or orbitals brings, so the crystal may be unstable against one.", "Its volume ends 6% smaller than in the measured structure from which it began. The calculation leaves out thermal and zero-point expansion.", "The strongest bonds, judged by their lengths, form separate C₆H₈ON and HSO₄ groups, and the shortest contact between those is H–O at 1.61 Å. Between atoms other than H it is O–O at 2.61 Å.", "The relaxed crystal is itself among the listed phases, and the Materials Project or the COD lists a sample in its space group.", "No moments survive from a start with parallel spins.", "The band gap is indirect, from the zone-boundary point k = (0, 0, 0.5) to the zone-boundary point k = (0.5, 0, −0.5). The least direct gap lies at the zone-boundary point k = (0, 0, 0.5). Here k is in the reciprocal axes of the conventional cell."]}, "run_times": {"relaxation_and_ground_state": ["The learned potential PET-MAD, first guess at the structure, which DFT may not use (44 atoms): 39 s on 4 vCPUs (AMD EPYC).", "r²SCAN+rVV10 single point, 2 runs (44 atoms, 24 k-points, spin-polarised): 14 to 15 s each on 16 vCPUs (AMD EPYC).", "r²SCAN+rVV10 relaxation, 4 runs (44 atoms): from 19 s (18 k-points, 10 steps) to 33 s (24 k-points, 13 steps) on 16 vCPUs (AMD EPYC), summing to 95 s.", "r²SCAN+rVV10 single point with band energies, 3 runs (44 atoms, 24 k-points): from 11 s (bands at 24 k-points) to 26 s (bands at 68 k-points) on 16 vCPUs (AMD EPYC), summing to 48 s.", "Together these used 48 vCPU-minutes."]}}